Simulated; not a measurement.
{"formula": "Cs2Mo15S19", "space_group": "R-3c", "property": "plasma frequency and Fermi velocity", "method": {"name": "r²SCAN", "program": "The DFT code and BoltzTraP2 26.3.1", "known_error": "In our tests on 28 metals, its plasma frequencies missed the measured ones by 13% in the median and were mostly too high, most of all in the magnets Fe and FeSn, at 1.7 and 2.6 times the measured."}, "notes": ["The sums over the Fermi surface are at 300 K, without spin–orbit coupling, averaged over magnetic domains. The plasma frequency is Drude's, unscreened. All electrons are taken to have one mean free path λ, which isn't calculated. Correlations that make electrons heavier are left out.", "These are the figures of the magnetic order that is given, and can change much with that order."], "caution": "Some of these results are doubtful; see the notes after them.", "structure": {"cell": {"a": 9.579, "c": 56.645}, "sites": [["Cs", "12c", 0, 0, 0.1139], ["Mo", "18e", 0.162, 0, 0.25], ["Mo", "36f", 0.0049, 0.1619, 0.7099], ["Mo", "36f", 0.0158, 0.1679, 0.9799], ["S", "12c", 0, 0, 0.0529], ["S", "12c", 0, 0, 0.177], ["S", "18e", 0.7027, 0, 0.25], ["S", "36f", 0.0118, 0.2996, 0.2861], ["S", "36f", 0.0236, 0.3842, 0.6833]], "relaxed_in": "r²SCAN", "starting_structure": "a measured one from the Crystallography Open Database"}, "values": {"plasma_frequency_eV": 0.64, "rms_fermi_velocity_1e5_m_per_s": 0.91, "resistivity_times_mean_free_path_1e-16_ohm_m2": 120, "lowest_plasma_frequency_eV": 0.58, "highest_plasma_frequency_eV": 0.67, "resistivity_times_mean_free_path_along_best_axis_1e-16_ohm_m2": 115, "resistivity_times_mean_free_path_along_worst_axis_1e-16_ohm_m2": 133}, "ground_state": {"method": "r²SCAN", "program": "dft", "energy_above_hull_meV_per_atom": 19, "magnetic_order": "antiferromagnetic", "kind_of_order_is_decided_in_this_method": false}, "notes_on_the_results": {"notes": ["The plasma frequency is 0.67 eV in the ab plane and 0.58 along c, with a root mean square of 0.64. On their own k-mesh, these sums have 0.40 states per eV and atom at the Fermi level.", "The resistivity times λ is 115 × 10⁻¹⁶ Ω m² in the ab plane and 133 along c, with a harmonic mean of 120.", "These figures aren't quite converged: between the two densest k-meshes that were used, the lowest, the middle and the highest plasma frequency differ by 0.03, 0.01 and 0.02 eV, and their root mean square by 4%.", "A check of the slopes at some points suggests that the interpolation makes the plasma frequency about 5% too low.", "The remaining notes are on the crystal's structure and ground state.", "The magnetic order is undecided, since the lowest states are too close to rank with confidence. DFT often gives a metal weak moments that the real one lacks, so this one's may not be real."]}, "run_times": {"this_property": ["r²SCAN single point with band energies, 27 runs (144 atoms, 64 k-points, spin-polarised): from 13 min (bands at 12 k-points) to 98 min (bands at 80 k-points) on 32 vCPUs (Intel Xeon), summing to 17 h.", "BoltzTraP2, band interpolation and Boltzmann transport, 5 runs (144 atoms, 82 bands): from 3 s (28 irreducible k-points) to 10 s (432 irreducible k-points) on 4 vCPUs, summing to 27 s.", "Together these used 557 vCPU-hours."]}}